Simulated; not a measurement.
{"material": "amorphous SiO₂/largely crystalline HfO₂ with an oxide layer of 75% Ga and 25% C", "family": "dipole layers between amorphous silica and largely crystalline hafnia", "design": {"dopant": "C", "codopant": "Ga", "share": 75}, "added_cations_1e14_per_cm2": {"C": 1.81, "Ga": 5.44}, "method": "Learned potentials made this structure. NEP89 quenched the two films, and PET-MAD relaxed them, and then, with every mass set to 25 u, melted the middle of the stack at 5000 K, held it at 3200 K for 4.5 ps, cooled it to 1400 K in 9 ps and then to 100 K, and relaxed it. r²SCAN at 500 eV (PAW, Γ point, dipole correction) then relaxed it for up to 12 steps, towards 0.12 eV/Å. Atoms tagged 0 stayed where the potentials put them, and those tagged 2 moved as one body. The undoped stacks' and crystalline oxides' values were calculated beforehand in the DFT code, with the same PAW files. A threshold shift is the vacuum step of a blank, which is the same stack with a layer of HfO₂, less this stack's. In trials with C alone, no chain of bonds joined the silica to the hafnia in 12 of 16 cells. The shift of such a cell is that of two separate faces with the oxide between them, and not of a bonded gate stack. About half of the carbon was free CO₂.", "check_against_measurements": "This method missed its check: for six elements, differences between mean shifts were 0.32 V off, where 0.25 was allowed and predicting no change gives 0.44. That supports a large change's direction, and not its size. The other quantities are unchecked. No measured shift was compared for C. No measured shift was compared for Ga.", "limits": "There is no silicon channel, gate metal or fixed charge, and the layer was put at the interface by hand. The potentials have no explicit long-range electrostatics. PET-MAD's energies favour large dipoles more than r²SCAN's do, so it probably exaggerates differences between layers. The slab's free faces can set its gap. The melt's height is fixed by an assumed volume for each oxide, which the added thickness mostly repeats.", "note": "This is one small glass. Its step scatters from glass to glass by 0.6 to 1.2 V, depending on the layer, so only the mean of many is a prediction. A state's shares are as the DFT code divides it among the atoms, and another division would give other shares.", "zero_of_the_shifts": "The blank only adds HfO₂ to HfO₂, which should shift nothing, yet its vacuum step lies 0.26 ± 0.05 V from that of the stack with no layer, for an unknown cause. So the zero of these shifts is unsure by about that much, and those from the blank were mostly more negative than the measured ones.", "threshold_shift_of_all_cells_V": {"mean": 0.051, "standard_error": 0.082, "cells": 126, "mean_from_the_stack_with_no_layer": 0.314}, "r2SCAN": {"vacuum_step_hafnia_less_silica_eV": -1.869, "slab_gap_eV": 4.337, "highest_filled_state_shares": {"O": 0.95, "Si": 0.04, "Hf": 0.0, "Ga": 0.0, "C": 0.0}, "lowest_empty_state_shares": {"O": 0.52, "Si": 0.01, "Hf": 0.26, "Ga": 0.19, "C": 0.01}, "threshold_shift_V": 0.446, "largest_force_left_eV_per_angstrom": 0.102, "dopants": {"C": {"effective_coordination_number": 1.99, "oxygen_bond_angstrom": 1.161, "share_of_its_oxygens_on_Si": 0.0, "share_of_its_oxygens_on_Hf": 0.25}, "Ga": {"effective_coordination_number": 3.79, "oxygen_bond_angstrom": 1.843, "share_of_its_oxygens_on_Si": 0.21, "share_of_its_oxygens_on_Hf": 0.74}}, "Si_O_Si_bridges": 46, "oxygens_on_one_Si": 4, "O_O_bonds": 0}, "structure_from_the_learned_potentials": {"cell_angstrom": [10.5, 10.5, 29.0], "elements": "O O Si O O O O O O Si Si O Si Si Si O O O Si O O O Si O O O Si Si O O Si O O O Si O Si O O Si O O O O O Si O Si O Si Si O O Si Si Si O O O O O Si O O O O Si Si O O O O Hf Hf O Hf O O Hf O Hf O O Hf Hf O Hf O Hf O O O O O O Hf O O O O O Hf O Hf O O Hf Hf O O Hf O O O O O O O O O Hf O O O O Hf O O Hf Hf Hf O O Hf O Hf Hf O O O O O Hf O Ga O Ga C O O O C Ga O O O Ga O Ga O Ga O O O O", "tags": "100001000111110101000100000111101001000111011101100111001001000100101010111212121111222121222211111122111121212122212122121122121111222222221122111111111111111111111", "positions_angstrom": [[5.283, 4.683, 10.152], [2.27, 1.735, 8.389], [4.449, 5.534, 6.191], [8.019, 7.15, 5.198], [8.524, 3.012, 6.423], [10.455, 4.786, 10.538], [5.318, 6.712, 5.45], [0.569, 9.319, 8.639], [6.514, 10.289, 7.689], [3.361, 0.859, 9.341], [0.633, 8.37, 11.877], [5.704, 8.557, 9.555], [0.568, 1.015, 12.061], [9.874, 9.773, 13.996], [6.81, 8.898, 8.506], [7.842, 2.582, 13.616], [5.598, 1.404, 5.826], [8.322, 9.058, 9.141], [6.651, 0.181, 6.091], [6.735, 7.722, 7.396], [9.37, 0.597, 7.842], [5.877, 9.152, 15.454], [8.494, 4.187, 7.536], [1.124, 5.967, 8.314], [9.398, 8.479, 6.889], [2.342, 7.92, 7.167], [1.857, 1.486, 6.801], [9.743, 3.343, 10.227], [5.024, 0.948, 9.463], [1.81, 7.465, 12.613], [7.2, 3.007, 12.213], [7.057, 4.287, 8.236], [4.093, 5.704, 12.382], [2.818, 5.676, 6.097], [5.484, 4.293, 8.581], [9.783, 0.589, 13.019], [4.62, 2.615, 6.324], [8.17, 0.663, 5.654], [8.886, 5.684, 7.119], [5.306, 8.378, 11.082], [9.936, 8.471, 13.007], [6.113, 7.011, 11.547], [1.88, 10.378, 6.569], [3.751, 8.002, 11.144], [1.501, 1.757, 13.167], [0.851, 6.01, 9.94], [4.791, 5.529, 7.786], [2.98, 6.718, 11.754], [3.327, 1.061, 11.01], [1.972, 9.331, 7.802], [1.638, 6.504, 6.848], [5.998, 1.961, 11.772], [0.629, 9.679, 15.0], [5.523, 5.458, 11.593], [9.27, 1.555, 6.519], [6.573, 7.714, 5.776], [0.261, 7.434, 10.566], [0.367, 1.914, 6.242], [4.869, 4.063, 5.591], [5.468, 9.884, 11.718], [4.868, 2.918, 7.925], [9.285, 6.987, 6.237], [3.149, 9.836, 8.794], [6.512, 4.486, 12.407], [9.59, 3.572, 8.564], [6.321, 9.27, 5.304], [5.026, 0.857, 11.105], [9.541, 9.507, 8.145], [0.995, 9.962, 11.544], [3.066, 2.214, 6.004], [2.324, 5.837, 10.576], [0.346, 6.641, 5.846], [4.792, 4.272, 19.619], [6.702, 1.807, 18.343], [10.187, 0.451, 20.108], [3.109, 0.734, 22.264], [3.037, 6.111, 16.546], [8.358, 9.825, 21.786], [1.424, 9.73, 19.608], [6.607, 7.42, 23.799], [4.806, 9.608, 19.712], [0.684, 3.603, 17.851], [6.676, 5.743, 20.145], [3.306, 1.77, 17.843], [10.108, 5.981, 22.276], [3.104, 4.607, 23.749], [8.362, 3.317, 23.372], [6.576, 3.232, 19.89], [4.86, 8.568, 23.37], [6.573, 8.441, 19.944], [1.36, 7.097, 21.983], [4.857, 1.852, 21.979], [4.859, 7.1, 21.981], [3.106, 9.858, 23.732], [8.53, 10.069, 14.86], [6.592, 7.044, 18.493], [7.752, 8.695, 17.723], [6.606, 0.505, 20.064], [4.761, 8.303, 17.976], [8.484, 0.598, 18.256], [10.107, 7.42, 23.798], [3.108, 5.98, 22.276], [3.046, 5.658, 20.086], [1.249, 4.394, 19.691], [3.091, 8.449, 19.955], [4.934, 5.807, 18.36], [6.608, 5.984, 22.273], [10.03, 1.949, 18.348], [10.112, 2.167, 23.792], [5.02, 0.389, 18.035], [8.358, 8.571, 23.37], [2.538, 2.788, 16.241], [8.363, 4.576, 21.793], [1.362, 1.851, 21.974], [1.354, 9.823, 21.785], [3.131, 0.504, 19.929], [6.611, 9.863, 23.742], [4.985, 2.935, 17.95], [4.864, 9.824, 21.786], [10.113, 4.609, 23.75], [8.342, 9.666, 19.618], [3.108, 2.164, 23.799], [2.926, 3.208, 19.341], [10.071, 5.682, 20.217], [4.854, 4.573, 21.793], [4.858, 3.316, 23.374], [3.167, 0.13, 16.304], [6.609, 4.61, 23.744], [3.113, 6.972, 18.369], [1.701, 4.688, 16.428], [8.313, 4.398, 19.683], [1.787, 8.622, 17.806], [8.357, 7.1, 21.981], [10.11, 0.732, 22.266], [6.608, 2.17, 23.795], [1.359, 8.567, 23.37], [6.608, 0.734, 22.267], [3.111, 7.417, 23.802], [10.108, 9.861, 23.741], [8.36, 1.851, 21.979], [8.3, 3.177, 10.99], [10.058, 3.145, 20.003], [1.361, 3.316, 23.372], [1.359, 4.572, 21.79], [1.502, 9.897, 16.52], [0.12, 2.045, 10.822], [7.368, 9.78, 16.261], [5.956, 5.561, 15.646], [8.79, 5.777, 14.34], [5.402, 4.726, 15.098], [7.055, 1.202, 16.286], [9.582, 6.132, 15.089], [8.382, 1.617, 15.032], [10.086, 8.505, 19.429], [0.88, 4.295, 14.737], [1.168, 6.014, 18.284], [10.052, 6.835, 18.734], [8.308, 3.128, 18.055], [1.01, 2.468, 14.77], [6.546, 6.405, 16.206], [4.633, 9.618, 16.58], [10.042, 1.894, 15.838], [8.427, 6.05, 18.291], [10.343, 6.529, 15.89], [1.224, 0.689, 17.979]]}, "structure_after_r2SCAN": {"cell_angstrom": [10.5, 10.5, 29.0], "elements": "O O Si O O O O O O Si Si O Si Si Si O O O Si O O O Si O O O Si Si O O Si O O O Si O Si O O Si O O O O O Si O Si O Si Si O O Si Si Si O O O O O Si O O O O Si Si O O O O Hf Hf O Hf O O Hf O Hf O O Hf Hf O Hf O Hf O O O O O O Hf O O O O O Hf O Hf O O Hf Hf O O Hf O O O O O O O O O Hf O O O O Hf O O Hf Hf Hf O O Hf O Hf Hf O O O O O Hf O Ga O Ga C O O O C Ga O O O Ga O Ga O Ga O O O O", "tags": "100001000111110101000100000111101001000111011101100111001001000100101010111212121111222121222211111122111121212122212122121122121111222222221122111111111111111111111", "positions_angstrom": [[5.238, 4.7, 10.14], [2.27, 1.735, 8.389], [4.449, 5.534, 6.191], [8.019, 7.15, 5.198], [8.524, 3.012, 6.423], [10.571, 4.656, 10.549], [5.318, 6.712, 5.45], [0.569, 9.319, 8.639], [6.514, 10.289, 7.689], [3.346, 0.857, 9.333], [0.425, 8.256, 11.697], [5.68, 8.575, 9.546], [0.293, 0.843, 11.835], [9.346, 9.619, 13.533], [6.81, 8.898, 8.506], [7.784, 2.676, 13.491], [5.598, 1.404, 5.826], [8.32, 9.06, 9.143], [6.651, 0.181, 6.091], [6.735, 7.722, 7.396], [9.37, 0.597, 7.842], [5.241, 8.962, 14.848], [8.494, 4.187, 7.536], [1.124, 5.967, 8.314], [9.398, 8.479, 6.889], [2.342, 7.92, 7.167], [1.857, 1.486, 6.801], [9.714, 3.317, 10.189], [5.005, 0.955, 9.426], [1.625, 7.46, 12.52], [7.12, 3.091, 12.103], [7.057, 4.287, 8.236], [4.016, 5.772, 12.38], [2.818, 5.676, 6.097], [5.484, 4.293, 8.581], [9.377, 0.447, 12.586], [4.62, 2.615, 6.324], [8.17, 0.663, 5.654], [8.886, 5.684, 7.119], [5.268, 8.425, 11.078], [9.542, 8.314, 12.58], [6.05, 7.044, 11.528], [1.88, 10.378, 6.569], [3.701, 8.1, 11.216], [1.175, 1.489, 13.013], [0.863, 5.922, 9.907], [4.791, 5.529, 7.786], [2.908, 6.795, 11.742], [3.313, 1.053, 10.996], [1.972, 9.331, 7.802], [1.638, 6.504, 6.848], [5.947, 2.023, 11.687], [0.017, 9.445, 14.603], [5.431, 5.511, 11.565], [9.27, 1.555, 6.519], [6.573, 7.714, 5.776], [0.14, 7.303, 10.411], [0.367, 1.914, 6.242], [4.869, 4.063, 5.591], [5.484, 9.933, 11.692], [4.868, 2.918, 7.925], [9.285, 6.987, 6.237], [3.149, 9.836, 8.794], [6.399, 4.53, 12.384], [9.59, 3.572, 8.564], [6.321, 9.27, 5.304], [5.003, 0.878, 11.064], [9.541, 9.507, 8.145], [0.807, 9.831, 11.374], [3.066, 2.214, 6.004], [2.345, 5.907, 10.527], [0.346, 6.641, 5.846], [4.224, 4.127, 19.055], [6.12, 1.635, 17.806], [9.606, 0.274, 19.547], [2.518, 0.565, 21.682], [2.447, 6.002, 15.964], [7.768, 9.657, 21.203], [0.85, 9.564, 19.059], [6.017, 7.252, 23.216], [4.227, 9.435, 19.138], [0.067, 3.502, 17.312], [6.08, 5.575, 19.547], [2.747, 1.624, 17.333], [9.518, 5.813, 21.693], [2.514, 4.439, 23.167], [7.771, 3.148, 22.79], [6.011, 3.068, 19.338], [4.269, 8.4, 22.787], [5.99, 8.259, 19.345], [0.769, 6.929, 21.401], [4.267, 1.684, 21.396], [4.268, 6.931, 21.398], [2.516, 9.689, 23.15], [7.958, 9.924, 14.314], [6.0, 6.875, 17.883], [7.147, 8.522, 17.116], [6.014, 0.329, 19.496], [4.176, 8.152, 17.38], [7.91, 0.436, 17.718], [9.516, 7.251, 23.216], [2.518, 5.812, 21.693], [2.468, 5.504, 19.512], [0.666, 4.25, 19.127], [2.528, 8.284, 19.409], [4.343, 5.643, 17.772], [6.017, 5.815, 21.69], [9.462, 1.782, 17.807], [9.522, 1.999, 23.21], [4.444, 0.221, 17.467], [7.768, 8.403, 22.788], [1.955, 2.705, 15.786], [7.773, 4.407, 21.21], [0.772, 1.683, 21.391], [0.764, 9.655, 21.203], [2.569, 0.344, 19.371], [6.02, 9.695, 23.159], [4.414, 2.775, 17.429], [4.274, 9.656, 21.204], [9.523, 4.441, 23.167], [7.756, 9.488, 19.038], [2.518, 1.995, 23.216], [2.341, 3.062, 18.799], [9.471, 5.544, 19.631], [4.264, 4.405, 21.211], [4.268, 3.148, 22.791], [2.59, 0.04, 15.745], [6.019, 4.442, 23.161], [2.539, 6.83, 17.793], [1.072, 4.617, 15.893], [7.733, 4.228, 19.099], [1.241, 8.494, 17.27], [7.767, 6.932, 21.399], [9.52, 0.564, 21.683], [6.018, 2.002, 23.212], [0.768, 8.399, 22.788], [6.018, 0.566, 21.684], [2.521, 7.249, 23.219], [9.518, 9.693, 23.158], [7.77, 1.683, 21.396], [8.253, 3.274, 10.927], [9.47, 3.0, 19.455], [0.771, 3.148, 22.789], [0.768, 4.404, 21.208], [0.945, 9.808, 16.031], [-0.021, 1.922, 10.631], [6.734, 9.57, 15.646], [5.262, 5.15, 15.188], [8.352, 5.872, 13.704], [4.714, 4.212, 14.82], [6.461, 0.99, 15.76], [9.117, 6.101, 14.524], [7.929, 1.431, 14.732], [9.496, 8.346, 18.819], [0.226, 4.108, 14.246], [0.597, 5.895, 17.735], [9.451, 6.674, 18.136], [7.725, 2.952, 17.481], [0.522, 2.307, 14.466], [5.864, 6.089, 15.561], [4.027, 9.48, 15.995], [9.591, 1.606, 15.538], [7.832, 5.885, 17.687], [9.86, 6.392, 15.394], [0.693, 0.558, 17.498]]}, "run_times": ["melt and quench of 2 cells with the learned potential PET-MAD, 64 runs (165 atoms): 2,053 to 5,381 s each on 4 vCPUs (AMD EPYC, Intel Xeon).", "r²SCAN relaxation, 126 runs (165 atoms): 139 to 1,157 s each on 16 vCPUs (AMD EPYC, Intel Xeon).", "HSE06 single point, 4 runs (165 atoms): 400 to 751 s each on 16 vCPUs (AMD EPYC, Intel Xeon)."]}